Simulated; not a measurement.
{"material": "amorphous Nb₀.₆Hf₀.₄O₂.₃ on InGaAs₂", "family": "amorphous insulators on silicon, germanium and other cubic channels", "design": {"channel": "InGaAs2", "host": "Nb", "guest": "Hf", "share": 0.4, "nitrogen": 0}, "what": "one periodic stack of amorphous Nb₀.₆Hf₀.₄O₂.₃ and InGaAs₂(001), with two interfaces", "formula": "Ga24Hf16In24Nb24As40O104", "method": "A stack is periodic, with two abrupt interfaces on InGaAs₂(001), and has no native oxide, interlayer, hydrogen or fixed charge. Both of the channel's faces end in Ga and In. The insulator has just enough extra anions to take the electrons of the faces' cut bonds. The channel is an unstrained, ordered cell of eight atoms, and not a random alloy. The insulator was melted and quenched between the faces by the learned potential PET-MAD, with every mass set to 25 u, under restraints that keep the channel whole, its back bonds free of anions, the anions apart and the film unpolarised. Then r²SCAN relaxed it for up to about eight steps at one k-point, with the channel's inner planes held, and lined up the two sides by the potentials at their atoms. The insulator's edges are medians over 6 cells of the glass alone, which PET-MAD quenched and r²SCAN relaxed. They are from PBE0 with 1/ε∞ of exact exchange, in one snapshot of PET-MAD's zero-point and 300 K vibrations. The channel's edges are HSE06's at r²SCAN's lattice, with the valence edge raised as spin–orbit coupling raises r²SCAN's. The code is our DFT code, but for the channel's lattice and spin–orbit shift and the glass's ε∞, which are VASP's.", "check_against_measurements": {"summary": "This method failed its check, against internal photoemission from one group on 12 channels and photoemission from seven groups on silicon. Between channels, a change in the insulator's conduction edge over the channel's valence edge was 0.68 eV off (root mean square), where 0.5 was allowed and predicting no change gives 0.70. A change of insulator was 0.69 eV off for electrons, against 0.64, and 0.87 for holes, against 0.92. Without silica, both were about twice as far off as predicting no change. Against internal photoemission, the conduction edges of insulators other than silica lay 0.5 eV too low on silicon, on average, and 0.5 eV too high on germanium. Barriers for holes were 0.7 eV too high on average, and Al₂O₃'s and HfO₂'s on silicon 0.9 to 2.3 eV too high. Nine of the alloy channels weren't compared, SiGe among them. The channel's gap, which the barrier for electrons subtracts, is unchecked, as are the density, the permittivity and the bonds.", "properties": {}}, "caveats": ["The potential feels no long-range field, and it sets where the ions near the interface end up, and so the interface's dipole. Melting eight pairs again in r²SCAN moved their mean barriers by up to 0.7 eV, and the standard errors leave that out.", "A stack has a gap if r²SCAN gives it over 0.3 eV at its one k-point. The others are averaged in, and the mean is unsound if they are the majority.", "By our own rule, a cell is partly crystallised if its cations' strongest Bragg peak is over half a perfect crystal's. Glassy ones have 0.15 to 0.4 of it, and some lie between.", "The hybrid's gaps of these glasses can miss those of real films by about 2 eV either way. Silica's is 9.9 eV against a measured 8.9 (Afanas'ev and Stesmans, 2000)."], "this_stack": {"electron_barrier_ev": 0.72, "hole_barrier_ev": 3.969, "r2scan_gap_at_one_k_point_ev": 0.59}, "mean_of_all_stacks": {"electron_barrier_ev": 1.423, "hole_barrier_ev": 3.266, "percent_with_a_gap": 100.0}, "partly_crystallised": false, "strongest_bragg_peak_of_the_cations": 0.231, "mean_atom_of_the_channel_faces": {"bonds_to_insulator_anions": 2.375, "bonds_to_insulator_cations": 0.0, "bonds_along_the_face": 0.0, "share_with_under_four_bonds": 0.0}, "largest_force_left_ev_angstrom": 0.166, "quench_ps": 13.8, "structure_from_learned_potential": {"lattice_angstrom": [[11.782, 0.0, 0.0], [0.0, 11.782, 0.0], [0.0, 0.0, 37.386]], "sites_fractional": [["Ga", 0.0283, 0.0501, 0.3906], ["In", 0.2689, 0.2801, 0.3951], ["Ga", 0.0029, 0.474, 0.3937], ["In", 0.2781, 0.7864, 0.3963], ["Ga", 0.5176, 0.9984, 0.3931], ["In", 0.7516, 0.2575, 0.3891], ["Ga", 0.4769, 0.512, 0.3847], ["In", 0.7144, 0.7103, 0.3976], ["As", 0.1206, 0.3722, 0.3509], ["As", 0.3925, 0.1334, 0.3572], ["As", 0.115, 0.8844, 0.3595], ["As", 0.375, 0.6484, 0.3492], ["As", 0.6086, 0.3817, 0.3533], ["As", 0.8859, 0.1332, 0.3512], ["As", 0.6219, 0.8657, 0.3554], ["As", 0.8883, 0.6243, 0.3606], ["Ga", 0.004, 0.2536, 0.3129], ["In", 0.254, 0.0071, 0.3178], ["Ga", 0.999, 0.7528, 0.3183], ["In", 0.2494, 0.504, 0.314], ["Ga", 0.5002, 0.2499, 0.3151], ["In", 0.751, 0.9986, 0.3153], ["Ga", 0.504, 0.7553, 0.3127], ["In", 0.7552, 0.5051, 0.3165], ["As", 0.1151, 0.125, 0.2757], ["As", 0.385, 0.375, 0.2757], ["As", 0.1151, 0.625, 0.2757], ["As", 0.385, 0.875, 0.2757], ["As", 0.6151, 0.125, 0.2757], ["As", 0.885, 0.375, 0.2757], ["As", 0.6151, 0.625, 0.2757], ["As", 0.885, 0.875, 0.2757], ["Ga", 0.0, 0.0, 0.2363], ["In", 0.25, 0.25, 0.2363], ["Ga", 0.0, 0.5, 0.2363], ["In", 0.25, 0.75, 0.2363], ["Ga", 0.5, 0.0, 0.2363], ["In", 0.75, 0.25, 0.2363], ["Ga", 0.5, 0.5, 0.2363], ["In", 0.75, 0.75, 0.2363], ["As", 0.1151, 0.375, 0.197], ["As", 0.385, 0.125, 0.197], ["As", 0.1151, 0.875, 0.197], ["As", 0.385, 0.625, 0.197], ["As", 0.6151, 0.375, 0.197], ["As", 0.885, 0.125, 0.197], ["As", 0.6151, 0.875, 0.197], ["As", 0.885, 0.625, 0.197], ["Ga", 0.0, 0.25, 0.1576], ["In", 0.25, 0.0, 0.1576], ["Ga", 0.0, 0.75, 0.1576], ["In", 0.25, 0.5, 0.1576], ["Ga", 0.5, 0.25, 0.1576], ["In", 0.75, 0.0, 0.1576], ["Ga", 0.5, 0.75, 0.1576], ["In", 0.75, 0.5, 0.1576], ["As", 0.1151, 0.125, 0.1182], ["As", 0.385, 0.375, 0.1182], ["As", 0.1151, 0.625, 0.1182], ["As", 0.385, 0.875, 0.1182], ["As", 0.6151, 0.125, 0.1182], ["As", 0.885, 0.375, 0.1182], ["As", 0.6151, 0.625, 0.1182], ["As", 0.885, 0.875, 0.1182], ["Ga", 0.0008, 0.0026, 0.0803], ["In", 0.2429, 0.2581, 0.0777], ["Ga", 0.9969, 0.5035, 0.0802], ["In", 0.2448, 0.7555, 0.0784], ["Ga", 0.5037, 0.0001, 0.0797], ["In", 0.7527, 0.2443, 0.0782], ["Ga", 0.4989, 0.5036, 0.0793], ["In", 0.7466, 0.7497, 0.076], ["As", 0.1142, 0.397, 0.0391], ["As", 0.3898, 0.1288, 0.0429], ["As", 0.1274, 0.9003, 0.0413], ["As", 0.3759, 0.6252, 0.0395], ["As", 0.6241, 0.3854, 0.0425], ["As", 0.8894, 0.1164, 0.0391], ["As", 0.6149, 0.8854, 0.036], ["As", 0.8899, 0.6215, 0.0375], ["Ga", 0.9982, 0.2632, 0.0043], ["In", 0.2825, 0.0107, 0.9953], ["Ga", 0.0148, 0.7648, 0.0075], ["In", 0.2204, 0.5507, 0.9931], ["Ga", 0.4859, 0.2766, 0.0077], ["In", 0.7769, 0.9765, 0.9938], ["Ga", 0.4663, 0.7765, 0.0041], ["In", 0.7899, 0.4601, 0.9988], ["O", 0.125, 0.0211, 0.7337], ["Hf", 0.2041, 0.0022, 0.5223], ["Nb", 0.2116, 0.9089, 0.8452], ["O", 0.5038, 0.4963, 0.9126], ["Hf", 0.9186, 0.9589, 0.4761], ["Nb", 0.4691, 0.6449, 0.9275], ["Hf", 0.2376, 0.3697, 0.5339], ["O", 0.9772, 0.058, 0.4379], ["O", 0.6696, 0.4489, 0.4604], ["O", 0.7114, 0.7279, 0.4536], ["O", 0.8918, 0.3316, 0.9745], ["O", 0.7692, 0.116, 0.8903], ["O", 0.4222, 0.8942, 0.5693], ["O", 0.8864, 0.5574, 0.4622], ["O", 0.4626, 0.6342, 0.5609], ["O", 0.7521, 0.2325, 0.4452], ["Hf", 0.3957, 0.9864, 0.4656], ["O", 0.0393, 0.0124, 0.5083], ["Nb", 0.6075, 0.3764, 0.9306], ["O", 0.9296, 0.1986, 0.5643], ["O", 0.1886, 0.4369, 0.9505], ["Nb", 0.3656, 0.3433, 0.6228], ["Nb", 0.6701, 0.35, 0.6169], ["Nb", 0.5828, 0.9811, 0.5624], ["O", 0.5754, 0.9478, 0.6128], ["O", 0.575, 0.2765, 0.9667], ["Hf", 0.8226, 0.3913, 0.4623], ["Hf", 0.6623, 0.6506, 0.6403], ["Nb", 0.0853, 0.9237, 0.6979], ["O", 0.6798, 0.4874, 0.9571], ["O", 0.7815, 0.1316, 0.9645], ["O", 0.352, 0.8526, 0.9793], ["O", 0.8129, 0.0222, 0.6479], ["O", 0.2362, 0.9767, 0.798], ["O", 0.9507, 0.9538, 0.5929], ["O", 0.6225, 0.2155, 0.5007], ["Nb", 0.7928, 0.9055, 0.6786], ["O", 0.7361, 0.0298, 0.5636], ["O", 0.3759, 0.9257, 0.4157], ["O", 0.5403, 0.018, 0.9164], ["O", 0.064, 0.7002, 0.4962], ["O", 0.5711, 0.6049, 0.4121], ["Hf", 0.1071, 0.0978, 0.9161], ["O", 0.3586, 0.017, 0.6337], ["O", 0.8276, 0.8823, 0.8805], ["O", 0.5087, 0.7533, 0.4835], ["O", 0.1175, 0.5093, 0.4255], ["O", 0.7381, 0.9132, 0.9409], ["O", 0.7709, 0.2321, 0.6215], ["Nb", 0.4352, 0.8644, 0.6212], ["O", 0.333, 0.1076, 0.5262], ["O", 0.5312, 0.9961, 0.5083], ["O", 0.1341, 0.702, 0.9808], ["Nb", 0.9733, 0.3027, 0.5292], ["Hf", 0.5745, 0.5856, 0.4664], ["O", 0.7459, 0.3275, 0.9105], ["O", 0.7399, 0.623, 0.5926], ["O", 0.4009, 0.3341, 0.5233], ["O", 0.776, 0.7713, 0.6541], ["O", 0.2829, 0.2976, 0.5854], ["Nb", 0.5296, 0.8219, 0.7105], ["Hf", 0.1039, 0.6067, 0.5385], ["O", 0.1255, 0.7975, 0.8351], ["Nb", 0.2632, 0.5196, 0.4486], ["O", 0.9116, 0.6123, 0.5353], ["Nb", 0.4302, 0.1335, 0.9127], ["O", 0.5268, 0.7282, 0.6235], ["O", 0.4602, 0.1476, 0.4641], ["O", 0.6039, 0.9324, 0.8562], ["O", 0.6098, 0.8326, 0.5401], ["Hf", 0.1152, 0.1808, 0.4588], ["O", 0.3738, 0.0482, 0.8726], ["O", 0.2282, 0.5105, 0.5705], ["O", 0.8829, 0.3871, 0.4113], ["O", 0.2482, 0.2171, 0.9118], ["O", 0.0645, 0.7163, 0.5795], ["O", 0.4208, 0.5272, 0.4704], ["O", 0.9061, 0.8416, 0.9805], ["O", 0.1444, 0.0549, 0.6664], ["O", 0.6721, 0.5973, 0.5168], ["O", 0.1354, 0.2396, 0.519], ["O", 0.9247, 0.896, 0.7064], ["O", 0.5059, 0.7556, 0.8944], ["O", 0.2209, 0.3076, 0.4499], ["O", 0.5178, 0.2963, 0.6198], ["O", 0.2923, 0.8512, 0.8929], ["Nb", 0.2455, 0.2946, 0.9567], ["O", 0.8267, 0.825, 0.505], ["Hf", 0.2773, 0.9387, 0.7504], ["O", 0.1266, 0.2053, 0.9765], ["O", 0.9949, 0.2315, 0.9129], ["O", 0.229, 0.0553, 0.4678], ["Nb", 0.2926, 0.0982, 0.6698], ["O", 0.055, 0.4284, 0.5461], ["O", 0.3051, 0.7567, 0.6145], ["O", 0.6163, 0.1247, 0.4065], ["O", 0.372, 0.4999, 0.6247], ["O", 0.2744, 0.6711, 0.4383], ["O", 0.1803, 0.945, 0.573], ["O", 0.5006, 0.265, 0.9], ["Hf", 0.6551, 0.8564, 0.4868], ["O", 0.539, 0.6907, 0.9686], ["Nb", 0.7714, 0.5469, 0.549], ["O", 0.0639, 0.7958, 0.9183], ["O", 0.4363, 0.8623, 0.6744], ["Nb", 0.9118, 0.6998, 0.4816], ["O", 0.3169, 0.654, 0.9381], ["O", 0.6961, 0.4088, 0.5731], ["O", 0.6756, 0.4768, 0.647], ["O", 0.9473, 0.8161, 0.4481], ["Nb", 0.4698, 0.1923, 0.5185], ["O", 0.3717, 0.1403, 0.96], ["O", 0.6617, 0.9215, 0.7079], ["Hf", 0.8459, 0.0889, 0.5965], ["O", 0.5679, 0.9569, 0.4447], ["O", 0.8415, 0.3999, 0.5204], ["O", 0.7521, 0.0109, 0.4759], ["O", 0.9563, 0.0291, 0.9305], ["O", 0.2059, 0.5001, 0.4995], ["O", 0.5262, 0.1358, 0.5631], ["O", 0.3592, 0.3495, 0.9886], ["Nb", 0.6379, 0.1217, 0.4586], ["Nb", 0.7064, 0.9733, 0.8944], ["Nb", 0.0764, 0.8606, 0.599], ["Nb", 0.3334, 0.623, 0.5871], ["O", 0.1324, 0.1579, 0.4051], ["O", 0.3102, 0.2605, 0.6626], ["O", 0.3123, 0.8833, 0.5021], ["O", 0.1862, 0.9791, 0.9488], ["O", 0.0861, 0.8511, 0.6486], ["O", 0.3851, 0.8563, 0.8309], ["O", 0.4293, 0.843, 0.7482], ["O", 0.5894, 0.6865, 0.6946], ["O", 0.963, 0.2704, 0.4789], ["O", 0.3507, 0.4462, 0.4076], ["O", 0.1911, 0.8268, 0.7173], ["O", 0.2671, 0.7006, 0.5441], ["Hf", 0.9194, 0.87, 0.9264], ["Nb", 0.8452, 0.2097, 0.9279], ["Hf", 0.2161, 0.8062, 0.9397], ["O", 0.3455, 0.0536, 0.7139], ["Nb", 0.4523, 0.8983, 0.8713], ["Hf", 0.4228, 0.7751, 0.5288], ["O", 0.1233, 0.0195, 0.8708]]}, "structure_after_r2scan": {"lattice_angstrom": [[11.782, 0.0, 0.0], [0.0, 11.782, 0.0], [0.0, 0.0, 37.386]], "sites_fractional": [["Ga", 0.0248, 0.0419, 0.3879], ["In", 0.2656, 0.2735, 0.3936], ["Ga", 0.9962, 0.4675, 0.3939], ["In", 0.2735, 0.777, 0.3971], ["Ga", 0.5095, 0.9881, 0.3932], ["In", 0.7475, 0.2503, 0.3883], ["Ga", 0.4721, 0.5052, 0.3842], ["In", 0.7087, 0.6988, 0.397], ["As", 0.1167, 0.3694, 0.3509], ["As", 0.3903, 0.1274, 0.357], ["As", 0.1135, 0.8763, 0.359], ["As", 0.3722, 0.6444, 0.3494], ["As", 0.6049, 0.3761, 0.3534], ["As", 0.8826, 0.129, 0.3502], ["As", 0.6184, 0.8588, 0.3559], ["As", 0.8854, 0.6202, 0.3608], ["Ga", 0.0013, 0.2512, 0.3125], ["In", 0.2508, 0.0024, 0.3174], ["Ga", 0.9969, 0.7491, 0.3173], ["In", 0.2462, 0.5007, 0.3138], ["Ga", 0.4973, 0.2461, 0.3145], ["In", 0.7463, 0.9935, 0.3152], ["Ga", 0.5013, 0.7522, 0.3127], ["In", 0.7521, 0.5016, 0.3164], ["As", 0.1151, 0.125, 0.2757], ["As", 0.385, 0.375, 0.2757], ["As", 0.1151, 0.625, 0.2757], ["As", 0.385, 0.875, 0.2757], ["As", 0.6151, 0.125, 0.2757], ["As", 0.885, 0.375, 0.2757], ["As", 0.6151, 0.625, 0.2757], ["As", 0.885, 0.875, 0.2757], ["Ga", 0.0, 0.0, 0.2363], ["In", 0.25, 0.25, 0.2363], ["Ga", 0.0, 0.5, 0.2363], ["In", 0.25, 0.75, 0.2363], ["Ga", 0.5, 0.0, 0.2363], ["In", 0.75, 0.25, 0.2363], ["Ga", 0.5, 0.5, 0.2363], ["In", 0.75, 0.75, 0.2363], ["As", 0.1151, 0.375, 0.197], ["As", 0.385, 0.125, 0.197], ["As", 0.1151, 0.875, 0.197], ["As", 0.385, 0.625, 0.197], ["As", 0.6151, 0.375, 0.197], ["As", 0.885, 0.125, 0.197], ["As", 0.6151, 0.875, 0.197], ["As", 0.885, 0.625, 0.197], ["Ga", 0.0, 0.25, 0.1576], ["In", 0.25, 0.0, 0.1576], ["Ga", 0.0, 0.75, 0.1576], ["In", 0.25, 0.5, 0.1576], ["Ga", 0.5, 0.25, 0.1576], ["In", 0.75, 0.0, 0.1576], ["Ga", 0.5, 0.75, 0.1576], ["In", 0.75, 0.5, 0.1576], ["As", 0.1151, 0.125, 0.1182], ["As", 0.385, 0.375, 0.1182], ["As", 0.1151, 0.625, 0.1182], ["As", 0.385, 0.875, 0.1182], ["As", 0.6151, 0.125, 0.1182], ["As", 0.885, 0.375, 0.1182], ["As", 0.6151, 0.625, 0.1182], ["As", 0.885, 0.875, 0.1182], ["Ga", 0.0041, 0.999, 0.0801], ["In", 0.2469, 0.2535, 0.0777], ["Ga", 0.9998, 0.4996, 0.0796], ["In", 0.2494, 0.7499, 0.0784], ["Ga", 0.507, 0.9953, 0.0796], ["In", 0.7553, 0.2413, 0.0781], ["Ga", 0.5018, 0.5008, 0.079], ["In", 0.749, 0.7456, 0.0757], ["As", 0.1168, 0.3893, 0.0386], ["As", 0.3899, 0.1198, 0.043], ["As", 0.1288, 0.8919, 0.0411], ["As", 0.3754, 0.6144, 0.0393], ["As", 0.6248, 0.3801, 0.0417], ["As", 0.8907, 0.1101, 0.0391], ["As", 0.6148, 0.8773, 0.0356], ["As", 0.8879, 0.6117, 0.037], ["Ga", 0.0028, 0.252, 0.0039], ["In", 0.2833, 0.9978, 0.9955], ["Ga", 0.0168, 0.7522, 0.0086], ["In", 0.2239, 0.5347, 0.9916], ["Ga", 0.488, 0.265, 0.0078], ["In", 0.7806, 0.9644, 0.9944], ["Ga", 0.4678, 0.7629, 0.0041], ["In", 0.7935, 0.444, 0.9972], ["O", 0.1167, 0.9776, 0.7334], ["Hf", 0.1931, 0.0045, 0.5217], ["Nb", 0.2135, 0.8813, 0.8458], ["O", 0.503, 0.4733, 0.9139], ["Hf", 0.9175, 0.9412, 0.4729], ["Nb", 0.4701, 0.6224, 0.929], ["Hf", 0.2374, 0.3467, 0.5325], ["O", 0.9767, 0.0431, 0.4357], ["O", 0.6638, 0.4309, 0.4603], ["O", 0.7091, 0.7131, 0.4535], ["O", 0.8971, 0.3167, 0.9731], ["O", 0.7714, 0.0909, 0.8901], ["O", 0.4269, 0.8543, 0.5664], ["O", 0.88, 0.5403, 0.4617], ["O", 0.4491, 0.6093, 0.5562], ["O", 0.7514, 0.2168, 0.4445], ["Hf", 0.3903, 0.9775, 0.4671], ["O", 0.0295, 0.9965, 0.5071], ["Nb", 0.6129, 0.3566, 0.93], ["O", 0.9278, 0.1774, 0.5653], ["O", 0.1922, 0.4163, 0.9491], ["Nb", 0.3574, 0.3134, 0.6228], ["Nb", 0.6645, 0.3219, 0.616], ["Nb", 0.5835, 0.9502, 0.5622], ["O", 0.5664, 0.9074, 0.6134], ["O", 0.5814, 0.2634, 0.9675], ["Hf", 0.8177, 0.3752, 0.462], ["Hf", 0.6443, 0.6202, 0.638], ["Nb", 0.0785, 0.88, 0.6973], ["O", 0.6876, 0.471, 0.9542], ["O", 0.7871, 0.1166, 0.9641], ["O", 0.354, 0.8394, 0.9791], ["O", 0.8072, 0.9929, 0.6492], ["O", 0.2391, 0.9457, 0.7971], ["O", 0.9549, 0.9342, 0.5947], ["O", 0.6282, 0.1932, 0.5019], ["Nb", 0.7834, 0.8714, 0.6777], ["O", 0.7303, 0.0172, 0.5693], ["O", 0.3711, 0.9177, 0.4171], ["O", 0.5373, 0.9899, 0.9155], ["O", 0.0618, 0.6753, 0.4953], ["O", 0.5663, 0.594, 0.4129], ["Hf", 0.1106, 0.0768, 0.914], ["O", 0.345, 0.9806, 0.6325], ["O", 0.8256, 0.8566, 0.8816], ["O", 0.5084, 0.7364, 0.4865], ["O", 0.1117, 0.4985, 0.4265], ["O", 0.7382, 0.8982, 0.9418], ["O", 0.7703, 0.2107, 0.6239], ["Nb", 0.4238, 0.8349, 0.6195], ["O", 0.3392, 0.0893, 0.5229], ["O", 0.5282, 0.9689, 0.5106], ["O", 0.1355, 0.6881, 0.9817], ["Nb", 0.9706, 0.2778, 0.529], ["Hf", 0.5695, 0.5693, 0.4665], ["O", 0.7493, 0.3027, 0.9094], ["O", 0.7271, 0.5962, 0.5914], ["O", 0.4037, 0.3149, 0.5264], ["O", 0.7572, 0.7435, 0.651], ["O", 0.2736, 0.2725, 0.5853], ["Nb", 0.5214, 0.7846, 0.7096], ["Hf", 0.098, 0.5824, 0.5378], ["O", 0.1269, 0.771, 0.8348], ["Nb", 0.2574, 0.5073, 0.4483], ["O", 0.9067, 0.5879, 0.5354], ["Nb", 0.4293, 0.1108, 0.9121], ["O", 0.498, 0.6812, 0.6208], ["O", 0.4645, 0.1334, 0.4657], ["O", 0.6057, 0.9044, 0.8554], ["O", 0.6462, 0.8234, 0.541], ["Hf", 0.111, 0.1696, 0.4558], ["O", 0.3734, 0.0218, 0.8716], ["O", 0.2288, 0.4861, 0.5694], ["O", 0.8793, 0.3748, 0.4114], ["O", 0.2537, 0.1912, 0.9111], ["O", 0.0551, 0.6966, 0.5784], ["O", 0.4147, 0.5171, 0.4723], ["O", 0.9085, 0.8305, 0.9814], ["O", 0.1353, 0.0234, 0.668], ["O", 0.6689, 0.5764, 0.5163], ["O", 0.1354, 0.2088, 0.52], ["O", 0.917, 0.8493, 0.7038], ["O", 0.5041, 0.7331, 0.8956], ["O", 0.2185, 0.2966, 0.4499], ["O", 0.5101, 0.2706, 0.618], ["O", 0.2911, 0.826, 0.8927], ["Nb", 0.2501, 0.2759, 0.9558], ["O", 0.8333, 0.8078, 0.5029], ["Hf", 0.2691, 0.9013, 0.7499], ["O", 0.1322, 0.1905, 0.9772], ["O", 0.002, 0.2122, 0.9117], ["O", 0.2229, 0.0458, 0.4669], ["Nb", 0.2827, 0.0649, 0.6696], ["O", 0.0534, 0.4011, 0.5462], ["O", 0.2885, 0.7339, 0.6106], ["O", 0.6113, 0.1127, 0.4066], ["O", 0.363, 0.4701, 0.6245], ["O", 0.2698, 0.6606, 0.4396], ["O", 0.1787, 0.9268, 0.5701], ["O", 0.5051, 0.2387, 0.9001], ["Hf", 0.6545, 0.84, 0.4864], ["O", 0.5398, 0.6702, 0.9698], ["Nb", 0.7671, 0.5235, 0.5481], ["O", 0.0651, 0.7806, 0.9192], ["O", 0.4324, 0.8263, 0.6724], ["Nb", 0.912, 0.6837, 0.4791], ["O", 0.3176, 0.6337, 0.9407], ["O", 0.6951, 0.3814, 0.5727], ["O", 0.6658, 0.4495, 0.6454], ["O", 0.9499, 0.7964, 0.4453], ["Nb", 0.4772, 0.1746, 0.5205], ["O", 0.3787, 0.1232, 0.9599], ["O", 0.6532, 0.8837, 0.7074], ["Hf", 0.8479, 0.0685, 0.5992], ["O", 0.5638, 0.9437, 0.4459], ["O", 0.8397, 0.3759, 0.5201], ["O", 0.7518, 0.9924, 0.4741], ["O", 0.9585, 0.0116, 0.9296], ["O", 0.2008, 0.4779, 0.4995], ["O", 0.5253, 0.1108, 0.5641], ["O", 0.3611, 0.335, 0.9878], ["Nb", 0.6376, 0.1054, 0.4575], ["Nb", 0.7054, 0.9502, 0.8948], ["Nb", 0.0799, 0.8382, 0.5974], ["Nb", 0.3342, 0.5955, 0.5875], ["O", 0.1285, 0.1509, 0.4029], ["O", 0.3024, 0.2259, 0.662], ["O", 0.2975, 0.8744, 0.5017], ["O", 0.1907, 0.9637, 0.9478], ["O", 0.0904, 0.8231, 0.6473], ["O", 0.3857, 0.8284, 0.831], ["O", 0.4184, 0.8019, 0.7463], ["O", 0.5769, 0.6501, 0.692], ["O", 0.9638, 0.2537, 0.4784], ["O", 0.3468, 0.4389, 0.4081], ["O", 0.1839, 0.7839, 0.7165], ["O", 0.2501, 0.6766, 0.5431], ["Hf", 0.9195, 0.852, 0.9273], ["Nb", 0.8515, 0.1878, 0.9265], ["Hf", 0.2177, 0.789, 0.9407], ["O", 0.3366, 0.016, 0.7129], ["Nb", 0.4555, 0.875, 0.8708], ["Hf", 0.3909, 0.7507, 0.5246], ["O", 0.1241, 0.9965, 0.8688]]}, "definitions": "The barrier for holes is the channel's valence edge less the insulator's, and that for electrons is the insulator's conduction edge less the channel's. By our own rule, the glass's valence edge passes over one filled level for every 20 anions, which in oxides usually puts it 0.2 to 0.7 eV under the highest, and with nitrogen can put it further. Its conduction edge passes over up to as many empty levels that are spread over fewer than ten atoms.", "run_times": ["r²SCAN and HSE06 on the channel's crystal in our DFT code (8 atoms): 279 s on 16 vCPUs (AMD EPYC).", "melt, quench and vibrations of the glass with PET-MAD, 6 runs (99 atoms): 2,102 to 2,988 s each on 4 vCPUs (AMD EPYC).", "r²SCAN relaxation of the glass in our DFT code, 6 runs (99 atoms): 211 to 707 s each on 16 vCPUs (AMD EPYC, Intel Xeon).", "levels of the glass in our DFT code, once with HSE06 and twice with dielectric-dependent PBE0, 6 runs (99 atoms): 361 to 695 s each on 16 vCPUs (AMD EPYC, Intel Xeon).", "melt and quench of the insulator on the channel with PET-MAD, 10 runs (232 atoms): 869 to 1,632 s each on 16 vCPUs (AMD EPYC).", "r²SCAN relaxation of the stack in our DFT code, 10 runs (232 atoms): 339 to 952 s each on 16 vCPUs (AMD EPYC, Intel Xeon)."]}